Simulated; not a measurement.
{"formula": "YbCd2Sb2", "space_group": "P-3m1", "property": "orbital make-up of the electronic states", "method": {"name": "r²SCAN+rVV10, with Löwdin's projections of the states", "program": "our DFT code", "known_error": "In our tests on 61 crystals, our DFT code and VASP agreed within 0.05 eV on a centre and 1 point on a share nine times in ten, but another choice of orbitals often changes a share by 10 to 60% of itself, and typically moves a centre by 0.1 eV, or by 0.3 for an early metal's d and 0.7 for a metal's p."}, "notes": ["Our DFT code projects the states on free atoms' orbitals, made orthogonal by Löwdin's method, and our own script averages over energy, so counts and shares are approximate.", "A shell's centre is the mean energy of the middle 80% of its filled states, over all its element's atoms, and its marks are the means around their 10% and 90% points. Its count includes its share of the bonds, so a formally empty shell has one too.", "In our tests against measurement (in arXiv:1505.05245 and arXiv:2007.11150), r²SCAN put the d states of Zn and Cd 1.6 to 3.2 eV too high.", "Energies are from the Fermi level, and states are counted down to −12 eV, or −17 for Yb 5d, Cd 4d, Sb 5s and Sb 5p. A shell may have gaps between its marks, so its centre is a mean and needn't be a level. Weight in a distant band can pull a mark far out, and the centre too.", "Densities of states are of both spins, and are converged to about 5%, except beside narrow peaks and in dips. Those at the Fermi level are averaged over about 0.1 eV, so beside a steep edge they take in its tail.", "The rest of the states lies in shells that aren't named, such as most elements' outer s, or in no orbital, as between the atoms. Most metals' empty p shells aren't projected on, so their neighbours' counts and shares take in part of that weight.", "The d shell of Yb is wide enough to take in part of the neighbours' states, so its weight in the filled states and at the Fermi level can be too high.", "These states are calculated without spin–orbit coupling, which would split Sb 5p and Yb 4f.", "The remaining notes are on the crystal's structure and ground state.", "r²SCAN binds trivalent Yb too weakly, by about 0.6 eV for each Yb atom beyond its usual error, and divalent YbCl₂ by 0.4, in our tests against measurement."], "caution": "The crystal's structure or ground state is in some doubt; see the notes after the results.", "values": {"filled_shells": {"Yb 5d": {"electrons_per_atom": 1.8, "centre_eV": null, "lower_mark_eV": null, "upper_mark_eV": -1.7}, "Yb 4f": {"electrons_per_atom": 13.9, "centre_eV": -0.29, "lower_mark_eV": -0.3, "upper_mark_eV": -0.2}, "Cd 4d": {"electrons_per_atom": 10.0, "centre_eV": -9.88, "lower_mark_eV": -10.4, "upper_mark_eV": -9.4}, "Sb 5s": {"electrons_per_atom": 1.6, "centre_eV": -10.21, "lower_mark_eV": -11.2, "upper_mark_eV": -6.7}, "Sb 5p": {"electrons_per_atom": 4.3, "centre_eV": -3.2, "lower_mark_eV": -5.7, "upper_mark_eV": -1.7}}, "states_at_the_fermi_level_per_eV_per_atom": 0.17, "mean_states_per_eV_per_atom_in_ranges_from_the_fermi_level": {"−1.5 to 0 eV": 1.93, "−0.3 to 0 eV": null, "0 to 0.3 eV": null, "0 to 1.5 eV": 0.46}, "shares_at_the_fermi_level_percent": {"Yb 4f": 61, "Sb 5p": 16, "Yb 5d": 8, "Sb 5s": 1, "Cd 4d": 1, "the rest": 15}, "states_at_the_fermi_level_per_eV_per_atom_of_its_element": {"Yb 5d": 0.064, "Yb 4f": 0.51, "Cd 4d": 0.002, "Sb 5s": 0.003, "Sb 5p": 0.066}}, "structure": {"cell": {"a": 4.652, "c": 7.428}, "sites": [["Yb", "1a", 0, 0, 0], ["Cd", "2d", "1/3", "2/3", 0.3684], ["Sb", "2d", "1/3", "2/3", 0.7681]], "relaxed_in": "r²SCAN+rVV10", "starting_structure": "a calculated one from the Materials Project"}, "ground_state": {"method": "r²SCAN+rVV10", "program": "our DFT code", "energy_above_hull_meV_per_atom": 0, "magnetic_order": "none"}, "notes_on_the_results": {"notes": ["Part of Yb 5d lies far down, among the s bands, which pull its lower mark down to −10.7 eV, and can pull its centre too, which comes out at −4.84 eV, so neither is given as a value.", "No value is given for the mean density of states from −0.3 to 0 eV or from 0 to 0.3 eV, since the k-mesh may be too coarse for them.", "Within 1.5 eV of the Fermi level the density of states, per eV and atom and averaged over about 0.1 eV, is highest (13.98) at −0.30 eV. It stays above half of that from −0.38 to −0.18 eV. Unaveraged, it is under 0.002, as in a gap or a very light band, from about −0.86 to −0.36 eV.", "The remaining notes are on the crystal's structure and ground state.", "r²SCAN puts ytterbium's filled 4f states too high, which often closes a gap. In that functional the crystal's electrons nearly fill whole bands, so the real one may well be a semiconductor."]}, "run_times": {"this_property": ["Our DFT code, r²SCAN+rVV10 single point with density of states (5 atoms, 405 k-points, 2,304-point k-mesh for the density of states): 15 s on 16 vCPUs (AMD EPYC)."]}}